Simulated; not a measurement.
{"formula": "KBaRhO3", "space_group": "C2/m", "property": "refractive index and optical absorption", "method": {"name": "r²SCAN by independent particles, moved to HSE06's gap, without excitons, local fields, phonons or spin–orbit coupling", "program": "dft", "known_error": "We have no test on magnets, and in our tests on 54 other crystals with direct gaps over 1.2 eV, it missed the refractive index measured below the gap by 3% on average."}, "notes": ["The onsets share the error of HSE06's gap. In our one test on a magnet of a 4d or 5d metal HSE06's gap was about 2 eV wider than the measured one, and in 44 magnetic insulators of 3d metals it missed by 0.7 eV on average.", "The remaining notes are on the crystal's structure and ground state.", "r²SCAN can choose the wrong magnetic order, or give one to a crystal that really has none."], "caution": "Some of these results are doubtful; see the notes after them.", "structure": {"cell": {"a": 13.8, "b": 4.073, "c": 7.832, "beta": 107.51}, "sites": [["K", "4i", 0.1413, 0, 0.0684], ["Ba", "4i", 0.1477, 0, 0.584], ["Rh", "4i", 0.4971, 0, 0.7485], ["O", "4i", 0.0036, 0, 0.2773], ["O", "4i", 0.3527, 0, 0.6631], ["O", "4i", 0.3599, 0, 0.1845]], "relaxed_in": "r²SCAN", "starting_structure": "a calculated one from the Alexandria database"}, "values": {"refractive_index_at_long_wavelengths": 2.16, "electronic_permittivity": 4.66, "refractive_index_at_589_nm": 2.33, "refractive_index_at_589_nm_by_polarisation": {"along c": 1.99, "along b": 2.44, "perpendicular to the bc plane": 2.53}, "birefringence_at_long_wavelengths": 0.391, "birefringence_at_589_nm": 0.535, "abbe_number": null, "onset_of_direct_absorption_at_1_per_μm_eV": 2.31, "onset_above_band_gap_eV": 0.34, "onset_of_direct_absorption_at_10_per_μm_eV": 2.92, "direct_absorption_at_589_nm_per_μm": 0.21, "efficiency_of_an_ideal_solar_cell_0.5_μm_thick_by_direct_absorption_percent": 12.4}, "ground_state": {"method": "r²SCAN", "program": "dft", "energy_above_hull_meV_per_atom": 27, "magnetic_order": "antiferromagnetic"}, "notes_on_the_results": {"notes": ["Every transition is moved up by 1.49 eV, which makes the least direct gap 1.98 eV, as in HSE06. That is also its band gap, to within 0.02 eV.", "The transition across r²SCAN's least direct gap is forbidden or nearly so: its Kane energy 2|p|²/m is under 0.01 eV. The first transition at that point whose mean Kane energy is 1 eV or more lies 2.16 eV higher.", "Direct absorption that is under 1 per μm, but can still matter in a thick piece, begins at the least direct gap of 1.98 eV.", "Some polarisation reaches 1 per μm at 2.13 eV, and at 2.93 eV all of them do, a spread of 0.80 eV. The first polarisation lies nearly perpendicular to the bc plane and the last perpendicular to the bc plane, 7° apart. In between, the strongest absorption falls back to 0.92 per μm, at 2.60 eV.", "Up to 9 eV, the mean ε₂, smoothed by 0.1 eV, has peaks of 2.5 at 3.0 eV, 8.6 at 4.4 eV, 6.0 at 4.9 eV and 3.9 at 8.6 eV.", "Light of 589 nm lies above the direct gap, so the index there is the real part of a complex one, which we haven't tested and which can change fast with the wavelength. The mean index rises by 0.1441 from 656 to 486 nm, for an Abbe number of 9.3, which doesn't count, since the crystal absorbs at or near those wavelengths.", "Sunlight (AM1.5G) offers 15.2 mA/cm² above the band gap of 1.97 eV, of which a film 500 nm thick on a mirror, with no reflection at its front, absorbs 8.1. With only the radiative loss of a perfect absorber with that gap, a film's efficiency would be 12.4%. That is as uncertain as the absorption near the edge.", "The shift exceeds the gap that it corrects, so the strength of the absorption near the edge is uncertain. Where that absorption is strong, the index is uncertain too, even at long wavelengths. In a magnet one shift for all transitions is crude, and those within an ion's own shell, which colour many such crystals, are missing.", "HSE06 can hold up moments and open a false gap in a compound of a 4d or 5d metal that is really a metal, as many ruthenates and molybdates are.", "The remaining notes are on the crystal's structure and ground state.", "Against the structure on which the magnetic orders were first compared, the lowest one's relaxation strains the crystal by up to 1.8% and shifts atoms by up to 0.11 Å.", "Without a U, the gap in r²SCAN of a compound with moments on an open d shell can be several times too narrow.", "The ground state leaves out spin–orbit coupling, which is strong on Rh, and can change or remove the moments, and with them the order and any gap."]}, "run_times": {"this_property": ["HSE06 single point with band energies (24 atoms, 18 k-points, bands at 8 k-points, spin-polarised): 75 s on 16 vCPUs (AMD EPYC).", "r²SCAN single point with independent-particle optics (24 atoms, 112 k-points, 232 bands, k·p interpolation between the k-points, spin-polarised): 1.7 min on 16 vCPUs (AMD EPYC).", "r²SCAN single point with independent-particle optics (24 atoms, 112 k-points, 1 k-point for the optics, 69 empty bands, spin-polarised): 52 s on 16 vCPUs (Intel Xeon).", "Together these used 61 vCPU-minutes."]}}